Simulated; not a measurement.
{"stack": "nitrided SiO₂ on the polar faces of 4H-SiC", "model": "The clean cell has 283 atoms and is 11.1 × 11.1 Å in the plane. It repeats 15 Å of 4H-SiC and 12 Å of amorphous SiO₂, with no vacuum. In the plane the 4H-SiC has r²SCAN's lattice constant (a = 3.078 Å). The film is one small, fully bonded network of about 2.3 g/cm³, which stands in for the glass. It has five N atoms near interface 1, but its band edges and permittivity are taken as the pure oxide's. Interface 1 has six Si–O and five Si–N bonds to the film, with one C adatom on three Si. Interface 2 has three C–Si and three C–O bonds to the film, with eight threefold N atoms in place of C. The cell is one of 48 networks that were annealed by switching bonds under a model of springs, with three H atoms on chosen sorts of site. The learned potential PET-MAD relaxed the lowest, and r²SCAN chose among eight for a low energy, a clean gap, a small field in the channel and a usual density. The cell was aged until 47 anneals and pushes with PET-MAD proposed nothing that r²SCAN put 0.01 eV lower. r²SCAN then relaxed its atoms and its period. A real interface has many local structures, and this is only one.", "method": "Plane-wave PAW DFT, with waves that fade out about a cutoff of 510 eV and end at 561, the one k-point (¼, ¼, ¼) and 0.01 eV of Gaussian smearing. The meta-GGA r²SCAN and the screened hybrid HSE06 each relaxed all the atoms, at a fixed lattice. A layer's band edges are calculated apart, in the same functional on a k-mesh, and lined up by the potential at its inner atoms. They are the bulk material's, and lack a thin layer's confinement, though a monolayer's are those of the lone sheet. A crystal's have r²SCAN's shift from spin–orbit coupling, which nothing else has, and a glass's lie in the tails of its bands. The edges of 4H-SiC are its own crystal's, unstrained, over the whole zone and with r²SCAN's shift from spin–orbit coupling. The edges of amorphous SiO₂ are the mean highest filled and lowest empty levels of 6 bulk cells of about 110 atoms, less any on an atom that lacks a bond. They lie in its bands' tails, lack spin–orbit coupling, and in HSE06 scatter by 0.03 and 0.02 eV. Learned potentials quenched those cells, which were picked from more for a low energy and a wide gap, and DFT relaxed them.", "known_errors": "Against 36 measured valence offsets at insulators, HSE06 was 0.73 eV off on average (36% of their size), mostly too low. That missed our marks, but beat predicting no change between like cases. Against 21 measured barriers for electrons, counted from either edge of the channel, HSE06 was 0.62 eV off on average (19% of their size). That missed our marks, but beat predicting no change between like cases. Laboratories differ by over 1 eV on several of these pairs, and many samples have an interlayer that these stacks lack. So small an interface with a glass has a dipole of its own: over the unstrained models of SiO₂ on Si(001), HSE06's barrier for holes runs from 3.4 to 4.1 eV, a range of 18%. G₀W₀'s edges aren't shown to be better than the hybrids'. It has no vertex terms or vibrations, its gap of Si is 1.41 eV, or 26% over the 1.12 measured at room temperature, and a start from r²SCAN made seven crystals' gaps 6 to 15% narrower.", "band_offsets": [{"at": "interface 1, the Si face, (0001), of 4H-SiC under nitrided SiO₂", "from": "4H-SiC", "into": "amorphous SiO₂", "barrier for holes, eV": {"HSE06": 2.56, "HISS": 2.94, "TASK": 2.4, "r²SCAN": 2.13}, "barrier for electrons, eV": {"HSE06": 1.78, "HISS": 1.93, "TASK": 3.14, "r²SCAN": 1.63}}, {"at": "interface 2, the C face, (000-1), of 4H-SiC under nitrided SiO₂", "from": "4H-SiC", "into": "amorphous SiO₂", "barrier for holes, eV": {"HSE06": 2.27, "HISS": 2.62, "TASK": 2.09, "r²SCAN": 1.84}, "barrier for electrons, eV": {"HSE06": 2.07, "HISS": 2.25, "TASK": 3.45, "r²SCAN": 1.92}}], "layers": [{"material": "4H-SiC", "heights_angstrom": [0.0, 14.7], "bulk_gap_eV": {"HSE06": 3.13, "HISS": 3.67, "TASK": 2.96, "r²SCAN": 2.6}, "the edges' shifts by G₀W₀ from HSE06, in the bulk crystal, eV": {"valence": -0.68, "conduction": -0.13}, "HSE06's slope of an electron's energy along z, eV/nm, by a fit that is drawn towards zero where the sites scatter": 0.12}, {"material": "amorphous SiO₂", "heights_angstrom": [14.7, 26.8], "bulk_gap_eV": {"HSE06": 7.47, "HISS": 8.54, "TASK": 8.5, "r²SCAN": 6.36}, "HSE06's slope of an electron's energy along z, eV/nm, by a fit that is drawn towards zero where the sites scatter": 0.1}], "this_cell's_own_gap_at_its_k_point_eV": {"HSE06": 3.81, "HISS": 4.37, "TASK": 3.68, "r²SCAN": 3.23}, "structure_in_HSE06": {"lattice_angstrom": [[11.097, 0.0, 0.0], [-0.427, 11.089, 0.0], [-0.467, -0.38, 26.84]], "symbols": ["N", "C", "C", "C", "N", "C", "N", "C", "N", "C", "N", "N", "C", "N", "N", "Si", "Si", "Si", "Si", "Si", "Si", "Si", "Si", "Si", "Si", "Si", "Si", "Si", "Si", "Si", "C", "C", "C", "C", "C", "C", "C", "C", "C", "C", "C", "C", "C", "C", "C", "Si", "Si", "Si", "Si", "Si", "Si", "Si", "Si", "Si", "Si", "Si", "Si", "Si", "Si", "Si", "C", "C", "C", "C", "C", "C", "C", "C", "C", "C", "C", "C", "C", "C", "C", "Si", "Si", "Si", "Si", "Si", "Si", "Si", "Si", "Si", "Si", "Si", "Si", "Si", "Si", "Si", "C", "C", "C", "C", "C", "C", "C", "C", "C", "C", "C", "C", "C", "C", "C", "Si", "Si", "Si", "Si", "Si", "Si", "Si", "Si", "Si", "Si", "Si", "Si", "Si", "Si", "Si", "C", "C", "C", "C", "C", "C", "C", "C", "C", "C", "C", "C", "C", "C", "C", "Si", "Si", "Si", "Si", "Si", "Si", "Si", "Si", "Si", "Si", "Si", "Si", "Si", "Si", "Si", "C", "C", "C", "C", "C", "C", "C", "C", "C", "C", "C", "C", "C", "C", "C", "Si", "Si", "Si", "Si", "Si", "Si", "Si", "Si", "Si", "Si", "Si", "Si", "Si", "Si", "Si", "C", "H", "H", "H", "N", "N", "N", "N", "N", "Si", "Si", "Si", "Si", "Si", "Si", "Si", "Si", "Si", "Si", "Si", "Si", "Si", "Si", "Si", "Si", "Si", "Si", "Si", "Si", "Si", "Si", "Si", "Si", "Si", "Si", "Si", "Si", "Si", "Si", "Si", "Si", "O", "O", "O", "O", "O", "O", "O", "O", "O", "O", "O", "O", "O", "O", "O", "O", "O", "O", "O", "O", "O", "O", "O", "O", "O", "O", "O", "O", "O", "O", "O", "O", "O", "O", "O", "O", "O", "O", "O", "O", "O", "O", "O", "O", "O", "O", "O", "O", "O", "O", "O", "O", "O", "O", "O", "O", "O", "O", "O", "O", "O", "O"], "positions_angstrom": [[10.55, 10.97, 0.92], [2.03, 2.06, 0.73], [1.22, 5.06, 0.89], [0.21, 7.94, 0.69], [5.01, 1.38, 0.95], [7.99, 0.7, 0.56], [4.2, 4.28, 1.0], [3.29, 7.29, 0.71], [7.1, 3.61, 0.99], [6.34, 6.52, 0.77], [2.45, 10.25, 0.96], [5.41, 9.57, 0.89], [10.13, 2.94, 0.82], [9.25, 5.82, 1.03], [8.37, 8.79, 0.91], [1.58, 0.32, 1.38], [0.77, 3.33, 1.44], [-0.16, 6.25, 1.49], [3.76, 2.59, 1.38], [2.95, 5.52, 1.44], [1.99, 8.55, 1.35], [6.68, 1.9, 1.37], [5.84, 4.78, 1.46], [9.73, 1.13, 1.33], [8.78, 4.13, 1.45], [5.03, 7.85, 1.31], [4.14, 10.76, 1.39], [8.05, 7.08, 1.42], [7.1, 10.01, 1.28], [10.05, 9.29, 1.32], [1.58, 0.38, 3.27], [0.75, 3.33, 3.31], [-0.12, 6.29, 3.33], [3.71, 2.59, 3.28], [2.88, 5.56, 3.31], [1.99, 8.5, 3.24], [6.71, 1.85, 3.26], [5.86, 4.83, 3.32], [9.68, 1.13, 3.23], [8.83, 4.09, 3.32], [4.99, 7.77, 3.22], [4.14, 10.73, 3.27], [7.98, 7.06, 3.29], [7.13, 10.03, 3.2], [10.13, 9.24, 3.23], [0.3, 1.6, 3.9], [3.29, 0.87, 3.91], [2.46, 3.83, 3.93], [6.28, 0.14, 3.89], [5.43, 3.09, 3.91], [1.59, 6.79, 3.92], [0.72, 9.74, 3.89], [4.58, 6.06, 3.92], [3.71, 9.0, 3.88], [8.41, 2.35, 3.9], [7.56, 5.33, 3.94], [6.7, 8.3, 3.87], [10.55, 4.56, 3.94], [9.69, 7.54, 3.92], [8.84, 10.49, 3.86], [0.3, 1.61, 5.79], [3.29, 0.87, 5.8], [2.45, 3.83, 5.81], [6.28, 0.14, 5.79], [5.43, 3.09, 5.8], [1.59, 6.79, 5.81], [0.73, 9.73, 5.78], [4.58, 6.06, 5.8], [3.71, 9.0, 5.78], [8.41, 2.35, 5.79], [7.56, 5.32, 5.81], [6.69, 8.28, 5.78], [10.55, 4.57, 5.81], [9.69, 7.54, 5.8], [8.84, 10.48, 5.76], [1.58, 0.37, 6.4], [0.74, 3.33, 6.41], [-0.13, 6.3, 6.42], [3.73, 2.6, 6.42], [2.88, 5.56, 6.42], [2.01, 8.51, 6.43], [6.71, 1.86, 6.42], [5.85, 4.82, 6.43], [9.69, 1.11, 6.4], [8.83, 4.08, 6.41], [4.99, 7.78, 6.42], [4.14, 10.73, 6.42], [7.98, 7.05, 6.42], [7.13, 10.0, 6.41], [10.12, 9.26, 6.42], [1.58, 0.36, 8.28], [0.74, 3.34, 8.29], [-0.13, 6.31, 8.29], [3.73, 2.6, 8.29], [2.88, 5.56, 8.3], [2.01, 8.51, 8.32], [6.71, 1.86, 8.31], [5.85, 4.82, 8.31], [9.69, 1.1, 8.28], [8.83, 4.09, 8.28], [4.99, 7.78, 8.31], [4.14, 10.73, 8.31], [7.98, 7.05, 8.31], [7.13, 9.99, 8.3], [10.12, 9.26, 8.31], [-0.12, -0.11, 8.94], [2.04, 2.08, 8.89], [1.16, 5.1, 8.89], [0.29, 8.02, 8.95], [5.0, 1.37, 8.94], [7.99, 0.63, 8.93], [4.14, 4.33, 8.95], [3.29, 7.28, 8.96], [7.13, 3.59, 8.94], [6.27, 6.55, 8.95], [2.43, 10.24, 8.96], [5.42, 9.5, 8.95], [10.09, 2.84, 8.87], [9.27, 5.8, 8.93], [8.41, 8.77, 8.94], [-0.11, -0.1, 10.84], [2.05, 2.07, 10.75], [1.17, 5.11, 10.75], [0.28, 8.02, 10.86], [4.99, 1.37, 10.83], [7.99, 0.63, 10.83], [4.15, 4.33, 10.86], [3.28, 7.27, 10.86], [7.14, 3.6, 10.83], [6.27, 6.55, 10.84], [2.42, 10.23, 10.87], [5.41, 9.48, 10.85], [10.08, 2.84, 10.71], [9.27, 5.8, 10.83], [8.41, 8.78, 10.83], [1.59, 0.4, 11.5], [0.73, 3.34, 11.14], [-0.12, 6.28, 11.49], [3.7, 2.6, 11.46], [2.84, 5.54, 11.49], [1.98, 8.5, 11.48], [6.7, 1.87, 11.44], [5.87, 4.82, 11.48], [9.71, 1.14, 11.43], [8.87, 4.06, 11.44], [4.99, 7.75, 11.49], [4.14, 10.73, 11.46], [7.99, 7.05, 11.43], [7.12, 10.0, 11.45], [10.12, 9.28, 11.47], [1.59, 0.42, 13.49], [0.73, 3.33, 12.86], [-0.13, 6.25, 13.44], [3.69, 2.61, 13.37], [2.82, 5.5, 13.43], [1.97, 8.49, 13.37], [6.68, 1.89, 13.31], [5.91, 4.83, 13.39], [9.73, 1.17, 13.33], [8.9, 4.05, 13.35], [4.97, 7.72, 13.41], [4.14, 10.71, 13.35], [8.0, 7.06, 13.3], [7.11, 10.01, 13.34], [10.11, 9.31, 13.38], [0.36, 1.84, 13.89], [3.33, 0.89, 14.0], [2.21, 3.74, 13.88], [6.25, 0.16, 13.94], [5.42, 3.13, 13.99], [1.57, 6.73, 14.08], [0.72, 9.74, 14.06], [4.55, 5.96, 14.05], [3.68, 8.98, 13.93], [8.41, 2.36, 13.92], [7.67, 5.33, 13.92], [6.7, 8.27, 13.96], [-0.37, 4.38, 13.89], [9.68, 7.58, 13.95], [8.8, 10.56, 13.94], [0.73, 3.3, 15.18], [0.72, 3.27, 16.26], [6.71, 8.26, 15.44], [1.25, 5.06, -0.2], [0.73, 9.43, 15.81], [9.51, 7.78, 15.66], [5.37, 3.11, 15.75], [6.3, 0.42, 15.68], [1.63, 6.8, 15.86], [2.46, 8.86, 19.35], [6.62, 9.2, 22.5], [5.29, 5.87, 24.84], [6.88, 6.35, 18.52], [7.61, 0.86, 25.52], [2.13, 8.44, 16.28], [10.13, 6.05, 25.11], [1.29, 5.78, 23.0], [3.19, 3.66, 24.03], [7.92, 0.76, 16.18], [8.97, 0.33, 23.0], [7.62, 0.38, 19.26], [5.29, 0.24, 23.55], [1.43, 1.66, 25.69], [5.01, 4.5, 16.73], [-0.62, 8.78, 16.69], [7.73, 6.6, 23.49], [4.0, 2.59, 18.75], [2.04, 10.37, 24.16], [10.02, 10.48, 19.21], [8.99, 6.33, 16.43], [0.61, 6.26, 17.18], [7.92, 2.7, 21.33], [0.21, 10.7, 21.83], [5.54, 8.84, 19.73], [8.81, 5.51, 20.75], [5.13, 2.61, 21.74], [9.74, 2.91, 25.84], [0.68, 6.38, 20.02], [2.99, 7.53, 24.8], [5.06, 1.47, 16.29], [1.72, 0.75, 19.57], [8.28, 2.36, 25.37], [1.42, 0.88, 21.17], [1.84, 4.37, 23.52], [4.9, 1.52, 17.9], [8.23, 6.77, 17.75], [6.55, 3.38, 21.88], [3.99, 3.12, 22.76], [10.53, 0.07, 22.77], [6.4, 5.7, 23.69], [1.43, 7.84, 20.08], [7.96, 5.46, 15.53], [6.1, 5.88, 26.23], [1.15, 5.66, 18.6], [1.19, 5.67, 21.39], [1.52, 0.14, 25.13], [3.64, 0.97, 15.62], [2.58, 8.44, 17.81], [4.62, 2.78, 20.22], [8.93, 3.88, 20.85], [4.55, 5.67, 15.69], [4.58, 7.32, 24.68], [3.95, 8.78, 19.97], [8.57, 6.11, 22.22], [5.34, 9.82, 23.27], [10.14, 6.21, 20.12], [7.45, 5.81, 19.93], [7.34, 8.15, 23.43], [2.56, 9.06, 24.93], [2.65, 2.55, 25.07], [8.55, 10.74, 15.57], [9.98, 4.47, 25.49], [3.73, 0.22, 23.88], [3.93, 3.93, 17.84], [3.48, 8.94, 15.55], [0.28, 0.66, 18.83], [-0.05, 2.17, 25.23], [9.0, -0.25, 19.77], [8.64, 1.83, 22.49], [7.41, 1.72, 20.13], [6.13, 5.18, 17.7], [-0.38, 9.83, 20.56], [5.97, 7.67, 18.7], [2.52, 1.99, 18.96], [7.62, 10.41, 22.16], [7.91, 0.87, 17.76], [6.15, 0.87, 24.79], [8.39, 2.19, 15.56], [1.26, 9.93, 22.8], [-0.3, 7.14, 26.14], [8.65, 6.53, 24.8], [6.03, 10.34, 19.31], [9.78, 9.7, 17.82], [8.62, 0.02, 24.57], [2.55, 6.72, 26.14], [5.44, 1.07, 22.17], [-0.09, 6.11, 23.75], [0.03, 7.69, 17.72], [6.21, 8.46, 21.14], [2.07, 10.43, 19.38], [2.34, 6.92, 23.46], [10.36, 5.45, 16.69], [4.2, 4.69, 24.78]]}, "run_times": ["r²SCAN relaxation (283 atoms): 42 s on 16 vCPUs (AMD EPYC).", "r²SCAN single point with a search for lower states in the DFT code (283 atoms): 96 s on 16 vCPUs (AMD EPYC).", "HSE06 relaxation (283 atoms): 272 s on 16 vCPUs (AMD EPYC).", "HSE06 single point with a search for lower states in the DFT code (283 atoms): 34 s on one H100.", "HISS single point with a search for lower states in the DFT code (283 atoms): 56 s on one H200.", "TASK single point with a search for lower states in the DFT code (283 atoms): 86 s on 16 vCPUs (AMD EPYC)."]}